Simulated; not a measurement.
{"material": "amorphous B₇₀P₃₀ oxide", "nominal_atomic_percent": {"B": 25.0, "O": 64.29, "P": 10.71}, "how_its_cells_were_made": "The learned potential PET-MAD-S 1.6 cooled 6 melts of about 101 atoms (starting temperature 3500 to 3800 K) at 97 to 100 K/ps, with its pressure corrected to DFT's, to 45% of their starting temperature, and then to 300 K in a few ps. VASP, in r²SCAN+rVV10 without spin, then relaxed each glass's atoms and volume at 0 K. Springs kept the hot anions from pairing. So fast a quench leaves more disorder than a real glass has, and the composition may really crystallise or unmix.", "cells": 6, "density": {"method": "The volume that VASP's r²SCAN+rVV10 gave after the learned potential's quench.", "known_error": "It was 4% from the measured density (root mean square) in 45 oxide glasses and dense films.", "g_per_cm3": 2.24}, "thermal_conductivity": {"method": "Calculated by the harmonic theory of Allen and Feldman, in r²SCAN+rVV10 without spin, by our plane-wave PAW DFT code. That relaxed each cell's atoms again at its volume, to 0.003 eV/Å, and found its force constants by perturbation theory, at 500 eV and Γ. They were interpolated to 4×4×4 wavevectors, with the long-ranged forces of the Born charges. A mode's diffusivity sums its couplings to the others by the heat flux, and we gave that sum's delta function a Gaussian's standard deviation of 1.9 meV, which is four spacings of the lower half of the modes. The modes have Bose–Einstein statistics, and the structure is frozen at every temperature. Anharmonicity, the long free paths of sound waves, any electrons' heat and a film's interfaces are left out.", "known_error": "It usually reads low, and it failed its check on films. For about 55 bulk oxide glasses at room temperature, it gave a median 0.8 of the measured value, and 0.65 to 1.1 for eight in ten. About a quarter of those were measured as diffusivities, which we multiplied by our own heat capacities. For 19 oxide and nitride films the median was 0.8 too, but that range was 0.5 to 1.6, and it predicted the changes between one laboratory's films no better than assuming none. In–Zn and In–Ga–Zn oxides read 0.45 to 0.75, and no oxide of Hf or Zr could be checked. Other temperatures are nearly unchecked, and the cold values can be much lower still, as Si₃N₄'s was at 100 K.", "numerical_tests": "In tests on three to fourteen oxide cells each, other k-points, a higher cutoff or HSE06 moved the value at 300 K by under 2%. Twice the atoms moved Al₂O₃'s by 2%, and SiO₂'s by −1 ± 8%. VASP's force constants, with our own sum, agreed within 3% in two cells.", "at_300_k_w_per_m_k": 0.743, "its_standard_error_over_the_cells": 0.02, "by_cell_at_300_k_w_per_m_k": {"1": 0.717, "2": 0.729, "3": 0.739, "4": 0.722, "5": 0.833, "6": 0.716}, "thermal_diffusivity_at_300_k_mm2_per_s": 0.412, "by_temperature_w_per_m_k": {"100 K": 0.34, "150 K": 0.476, "200 K": 0.584, "250 K": 0.671, "300 K": 0.743, "400 K": 0.853, "500 K": 0.931, "600 K": 0.987}}, "minimum_thermal_conductivity": {"method": "Cahill and Pohl's formula, for comparison, with the speeds of sound from Voigt's averages of VASP's r²SCAN+rVV10 elastic constants. For those a learned potential proposed how the ions follow a strain.", "known_error": "For about 75 oxides and nitrides, the value at 300 K was a median 1.0 times the measured one, and 0.7 to 1.6 for eight in ten. Such cells' Young's moduli average about a fifth under the measured ones, so the speeds are probably a tenth low.", "longitudinal_and_transverse_speeds_km_per_s": [5.38, 3.18], "at_300_k_w_per_m_k": 1.1, "at_high_temperature_w_per_m_k": 1.2}, "thermodynamics": {"method": "Our harmonic sums over the same r²SCAN+rVV10 modes of our DFT code, at constant volume.", "known_error": "They weren't checked against measurements. They leave out anharmonicity, expansion, the glass transition and the configurational entropy.", "heat_capacity_j_per_g_k": {"100 K": 0.282, "150 K": 0.433, "200 K": 0.573, "250 K": 0.697, "300 K": 0.805, "400 K": 0.981, "500 K": 1.11, "600 K": 1.2}, "vibrational_entropy_at_300_k_j_per_k_and_mole_of_atoms": 12.6, "zero_point_energy_mev_per_atom": 122.0}, "vibrations": {"method": "Our sums over the same harmonic r²SCAN+rVV10 modes and Allen–Feldman diffusivities of our DFT code, with the cells pooled. A participation ratio is 1 where all atoms share a mode's energy equally.", "known_error": "They weren't checked against measurements. In four cells of various glasses, VASP's wavenumbers agreed within about 5 cm⁻¹ (root mean square). So small a cell describes the lowest band poorly, and overstates a localised mode's participation ratio.", "columns": ["per cent of the modes", "their mean diffusivity in mm²/s", "per cent of the conductivity at 300 K", "their mean participation ratio at Γ", "per cent of the infrared intensity at Γ, by the Born charges of every cell"], "by_wavenumber_per_cm": {"0 to 100": [6.5, 0.677, 20.1, 0.42, 0.0], "100 to 200": [9.9, 0.499, 21.9, 0.37, 0.1], "200 to 300": [8.4, 0.468, 16.0, 0.38, 0.3], "300 to 400": [8.4, 0.404, 12.5, 0.42, 0.8], "400 to 500": [9.5, 0.364, 11.0, 0.45, 2.9], "500 to 600": [8.7, 0.302, 7.0, 0.41, 5.1], "600 to 700": [9.1, 0.219, 4.4, 0.28, 6.2], "700 to 800": [5.5, 0.223, 2.1, 0.3, 5.2], "800 to 900": [3.9, 0.218, 1.2, 0.24, 4.8], "900 to 1000": [4.3, 0.215, 0.9, 0.23, 9.3], "1000 to 1100": [5.1, 0.224, 0.9, 0.22, 12.6], "1100 to 1200": [5.4, 0.268, 0.8, 0.22, 16.2], "1200 to 1300": [4.5, 0.286, 0.5, 0.22, 11.9], "1300 to 1400": [5.0, 0.251, 0.4, 0.18, 11.4], "1400 to 1500": [3.4, 0.317, 0.2, 0.14, 9.5], "1500 to 1600": [2.0, 0.235, 0.1, 0.1, 3.4], "1600 to 1700": [0.1, 0.091, 0.0, 0.04, 0.2]}}, "dielectric_response": {"method": "Perturbation theory in r²SCAN+rVV10 by our DFT code, on a shifted 2×2×2 mesh, with the ions' part from the harmonic modes at Γ. One soft mode can dominate that part in a cell, so these are medians over every cell.", "known_error": "These weren't themselves checked against measurements. In 356 oxide cells both constants were a median 2% above those of a method in VASP, whose static constant erred by about 25% against measured oxides. That one was 1.6 to 1.8 times too high for five of nine films with much La or Zr, and only 0.4 to 0.6 of the four highest measured constants, those of Nb₂O₅, SrTa₂O₆, LaLuO₃ and a bismuth borate.", "electronic_dielectric_constant": 2.3, "static_dielectric_constant": 4.16, "mean_born_charges_e": {"B": 2.42, "O": -1.53, "P": 3.52}}, "run_times": ["r²SCAN+rVV10 relaxation, perturbation theory with a field and Allen–Feldman sums in our DFT code, 6 runs (100 to 101 atoms): 344 to 413 s each on 16 vCPUs (AMD EPYC)."]}